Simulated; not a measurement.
{"formula": "Co5Ni6Pt", "space_group": "Cmmm", "property": "magnetic ground state among collinear orders", "method": {"name": "r²SCAN", "program": "dft", "known_error": "On metals of V to Ni other than oxides and halides in our tests, it told rightly whether a magnet has a net moment or is an antiferromagnet in 82 of 96, made strong magnets' net moments 14% too large on average, and gave moments to 13 of 22 that have no magnetic order. Its competing phases and elements may have used any of our builds. Put on one zero, their energies agreed within 0.13 meV per atom in nine of ten, but about one magnetic run in fifty ended in another state."}, "notes": ["The moments are spins alone, and a site's is that within a sphere whose radius is about 0.4 of its atom's shortest bond.", "A label such as Co1 counts that element's sites, in the structure's order.", "The values with spin–orbit coupling rest on a further run, with no atom moved and the spins started along c. All the others leave it out.", "Moments that are too large can reverse the polarisation's sign, as they do in iron.", "r²SCAN puts the magnetic metals Cr, Fe and Co too low in energy beside many of their compounds, so one that has been made can seem unstable, most of all where that element is among its competing phases.", "In our tests r²SCAN made most magnetic metals' net moments too large, a few by over half. A weak moment can be several times too large, and even a large one may not be real."], "caution": "Some of these results are doubtful; see the notes after them.", "structure": {"cell": {"a": 3.5, "b": 10.478, "c": 7.254}, "sites": [["Co", "2a", 0, 0, 0], ["Co", "4i", 0, 0.334, 0], ["Co", "4j", 0, 0.3243, 0.5], ["Ni", "4l", 0, 0.5, 0.2418], ["Ni", "8n", 0, 0.1686, 0.2442], ["Pt", "2d", 0, 0, 0.5]], "relaxed_in": "r²SCAN", "starting_structure": "a calculated one from the Alexandria database"}, "values": {"magnetic_order": "ferromagnetic", "kind_of_order_is_decided_in_this_method": true, "net_moment_μB_per_formula_unit": 14.29, "magnetisation_T": 1.25, "site_moments_μB": {"Co1": 1.99, "Co2": 2.02, "Co3": 2.05, "Ni1": 0.8, "Ni2": 0.82, "Pt": 0.36}, "spin_polarisation_at_fermi_level_percent": -60, "with_spin_orbit": {"sizes_of_spin_moments_μB": {"Co": 2.02, "Ni": 0.8, "Pt": 0.35}, "net_spin_moment_μB_per_formula_unit": 14.16}, "without_it_on_the_same_k_points": {"sizes_of_spin_moments_μB": {"Co": 2.02, "Ni": 0.8, "Pt": 0.35}, "net_spin_moment_μB_per_formula_unit": 14.18}, "list_of_orders": [{"order": "parallel spins", "energy_meV_per_magnetic_atom": 0}, {"order": "spins opposed in none of the Co3–Co3 pairs at 2.34 Å, all of the Co1–Co2 pairs at 2.47 Å, none of the Co2–Ni1 pairs at 2.47 Å and none of the Co3–Ni2 pairs at 2.47 Å", "energy_meV_per_magnetic_atom": 88}, {"order": "spins opposed in none of the Co3–Co3 pairs at 2.34 Å, none of the Co1–Co2 pairs at 2.47 Å, none of the Co2–Ni1 pairs at 2.47 Å and all of the Co3–Ni2 pairs at 2.47 Å (0.5 μB on Ni)", "energy_meV_per_magnetic_atom": 97}, {"order": "spins opposed in all of the Co3–Co3 pairs at 2.34 Å, none of the Co1–Co2 pairs at 2.47 Å, none of the Co2–Ni1 pairs at 2.47 Å and all of the Co3–Ni2 pairs at 2.47 Å (0.6 μB on Ni)", "energy_meV_per_magnetic_atom": 140}]}, "ground_state": {"method": "r²SCAN", "program": "dft", "energy_above_hull_meV_per_atom": 22}, "notes_on_the_results": {"notes": ["By their coarse meshes of k-points, the list's energies can be several meV off.", "The polarisation is averaged over about 0.1 eV, and is negative since it favours the minority spin.", "This is the lowest state found from 37 collinear starts. The list's distances and energies, per Co or Ni atom, are from rougher runs with fewer k-points, on the structure relaxed from parallel spins. The list leaves out further states, from +97 up."]}}